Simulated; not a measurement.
{"formula": "Cs4H2ClF", "space_group": "Imma", "property": "relaxed structure and formation energy", "method": {"name": "r²SCAN+rVV10", "program": "dft"}, "notes": ["A learned potential took the relaxation's first steps, and DFT finished it. No distortion of lower symmetry was looked for, except any that an order of spins or orbitals brings, so the crystal may be unstable against one.", "The hull is built from a list of measured and predicted phases of these elements, in the same method. Most of those were relaxed by a learned potential and then loosely by DFT, which in a few left the potential's cell as it was.", "The formation energy leaves out zero-point energy, which matters with so much hydrogen.", "A label such as Cs1 counts that element's sites, in the structure's order.", "The formation energy is relative to bcc Cs, H₂ molecules, Cl₂ molecules and F₂ molecules.", "Our list of phases has no other structure of this formula, so none was compared.", "The gap in r²SCAN+rVV10 is typically 20 to 30% too narrow, by our tests."], "structure": {"cell": {"a": 9.004, "b": 9.05, "c": 12.803}, "sites": [["Cs", "8h", 0, 0.0222, 0.2612], ["Cs", "8i", 0.2374, 0.25, 0.49], ["H", "4a", 0, 0, 0], ["H", "4c", 0.25, 0.25, 0.25], ["Cl", "4d", 0.25, 0.25, 0.75], ["F", "4b", 0, 0, 0.5]], "relaxed_in": "r²SCAN+rVV10", "before_relaxation": {"source": "a calculated one from the Alexandria database", "space_group": "Imma", "cell": {"a": 9.244, "b": 9.268, "c": 13.107}, "sites": [["Cs", "8h", 0, 0.0184, 0.2587], ["Cs", "8i", 0.2412, 0.25, 0.4916], ["H", "4a", 0, 0, 0], ["H", "4c", 0.25, 0.25, 0.25], ["Cl", "4d", 0.25, 0.25, 0.75], ["F", "4b", 0, 0, 0.5]]}}, "values": {"formation_energy_eV_per_atom": -1.422, "energy_above_hull_meV_per_atom": 43, "cohesive_energy_eV_per_atom": 2.67, "band_gap_eV": 3.56, "gap_is_direct": false, "least_direct_gap_eV": 3.62, "density_g_per_cm3": 3.74, "volume_Å3_per_atom": 32.6, "magnetic_order": "none", "dimensions_of_bonding": 3, "is_polar": false, "nearest_neighbours_Å": {"Cs–F": 3.06, "Cs–H": 3.06, "Cs–Cl": 3.33}, "neighbours": {"Cs1": "3 H (2 at 3.06 and 1 at 3.35 Å), 1 F at 3.06 Å and 2 Cl at 3.34 Å [CsH₃FCl₂ octahedron, uneven bonds, angles 85 to 95°]", "Cs2": "3 H (1 at 3.08 and 2 at 3.28 Å), 2 F at 3.11 Å and 1 Cl at 3.33 Å [CsH₃F₂Cl octahedron, uneven bonds, angles 86 to 94°]", "H1": "6 Cs (4 at 3.28 and 2 at 3.35 Å)", "H2": "6 Cs (4 at 3.06 and 2 at 3.08 Å)", "Cl": "6 Cs (2 at 3.33 and 4 at 3.34 Å)", "F": "6 Cs (2 at 3.06 and 4 at 3.11 Å)"}, "lowest_mixture_of_other_formulas": [{"formula": "CsH", "space_group": "Pm-3m", "share_of_atoms": 0.5, "formation_energy_eV_per_atom": -0.3, "structure_is_from": "the Materials Project"}, {"formula": "CsCl", "space_group": "Pm-3m", "share_of_atoms": 0.25, "formation_energy_eV_per_atom": -2.341, "structure_is_from": "the Materials Project"}, {"formula": "CsF", "space_group": "Fm-3m", "share_of_atoms": 0.25, "formation_energy_eV_per_atom": -2.919, "structure_is_from": "the Materials Project"}], "energy_above_that_mixture_meV_per_atom": 43}, "notes_on_the_results": {"notes": ["The CsH in the mixture lies 7 meV per atom below a measured form, which is in space group Fm-3m (COD 9008622).", "No moments survive from a start with parallel spins.", "The band gap is indirect, from the zone-boundary point k = (0.5, 0, 0.5) to the zone-boundary point k = (0, 0.5, 0.5). The least direct gap lies at a point near k = (0, 0.43, 0.43). Here k is in the reciprocal axes of the conventional cell."], "on_the_method": {"known_error": "On compounds with a large volume per atom in our tests, it missed measured formation enthalpies by 0.06 eV per atom and volumes by 1.7% on average. Its competing phases and elements may have used any of our builds. Put on one zero, their energies agreed within 0.13 meV per atom in nine of ten, but about one magnetic run in fifty ended in another state."}}, "run_times": {"relaxation_and_ground_state": ["The learned potential PET-MAD, first guess at the structure, which DFT may not use (16 atoms): 11 s on 4 vCPUs (Intel Xeon).", "r²SCAN+rVV10 single point (16 atoms, 16 k-points, spin-polarised): 23 s on 4 vCPUs (Intel Xeon).", "r²SCAN+rVV10 relaxation, 2 runs (16 atoms): 7 s (16 k-points, 6 steps) and 12 s (72 k-points, 2 steps) on 16 vCPUs (Intel Xeon).", "r²SCAN+rVV10 single point with band energies, 2 runs (16 atoms, 16 k-points): 9 s (bands at 57 k-points) and 10 s (bands at 46 k-points) on 16 vCPUs (Intel Xeon).", "r²SCAN+rVV10 single point with band energies (16 atoms, 16 k-points, bands at 11 k-points): 16 s on 4 vCPUs (Intel Xeon).", "Together these used 13 vCPU-minutes."]}}